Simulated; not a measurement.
{"step": "Si–H–Si → Si–Si + H on a nearby anion, in a cell of charge +1", "site": "a vacancy of O", "place": "1.1 Å into the amorphous SiO₂ from interface 2, the N face, (000-1), of Al₀.₂₅Ga₀.₇₅N under SiO₂", "stack": "SiO₂ on the polar faces of Al₀.₂₅Ga₀.₇₅N", "series": ["the reactions of one O vacancy (at O246, a vacancy of O) in a stack of SiO₂ on the polar faces of Al₀.₂₅Ga₀.₇₅N, by the reagent"], "model": "The clean cell has 266 atoms and is 11.5 × 11.5 Å in the plane. It repeats 12 Å of Al₀.₂₅Ga₀.₇₅N and 13 Å of amorphous SiO₂, with no vacuum. In the plane the Al₀.₂₅Ga₀.₇₅N has r²SCAN's lattice constant of GaN (a = 3.184 Å). About a quarter of each plane's cations are Al, at random, but its band edges are an ordered alloy's. The film is one small, fully bonded network of about 2.3 g/cm³, which stands in for the glass. Interface 1 has nine Ga–O and three Al–O bonds to the film. Interface 2 has seven N–Si and four N–Ga bonds to the film, with four Ga atoms in the film beside it. Both faces' bonding was chosen by counting electrons, to fill every bond and to offset the crystal's polarisation. The cell has one threefold Al atom and three threefold O atoms. The cell began with the bonds of a model of SiO₂ on the polar faces of GaN. That is one of 48 networks that were annealed by switching bonds under a model of springs, with six H atoms on chosen sorts of site. The learned potential PET-MAD relaxed the lowest, and r²SCAN chose among eight for a low energy, a clean gap, a small field in the channel and a usual density. The cell was aged until 47 anneals and pushes with PET-MAD proposed nothing that r²SCAN put 0.01 eV lower. r²SCAN then relaxed its atoms and its period. A real interface has many local structures, and this is only one.", "method": "Plane-wave PAW DFT in our DFT code, with waves that fade out about a cutoff of 510 eV and end at 561, the one k-point (¼, ¼, ¼) and 0.01 eV of Gaussian smearing. A model of springs sketched routes for this step, with its possible partners and the sides from which they meet. A learned potential followed those, and proposed 3 routes. The meta-GGA r²SCAN took a single point at each one's top, and relaxed the ends of each, with all atoms free in a fixed lattice. It ran a climbing-image nudged elastic band of five inner images on 1 of them. The screened hybrid HSE06 then relaxed that route's ends and band again. The values in the double range-separated hybrid HISS are single points on HSE06's structures. A charge's periodic images are removed by this study's own solution of Komsa and Pasquarello's model for layered dielectrics. A band edge is the bulk's in the same functional, lined up by the potential in its layer. Every functional's start, top and end were solved with a search for lower electronic states. This is one step at one site of one model, and another mechanism can be lower. The energies have no vibrations, tunnelling or temperature.", "known_errors": "Against 10 measured activation energies of H₂'s reaction with dangling bonds and of the H's loss, with zero-point terms, HSE06 was 0.35 eV off on average (16% of their size). That missed our marks, but beat predicting no change between like cases. The others' mean misses were: HISS 0.36 eV (17%), r²SCAN 0.39 eV (18%). At the Si and Ge of a channel, its barriers counted from H₂ in the gas were on average 0.33 eV too low (21%), and its energies to free an H atom 0.48 eV too high (18%). Some of the measured barriers count from H₂ dissolved in the oxide, which could move that first error by 0.1 eV (6%) either way. Those are all in Si, SiGe, SiC or SiO₂, and no other material's, passivant's or step's energy was checked. In 162 cases drawn at random, a wider search from another seed found a top over 0.1 eV lower in r²SCAN for 11, by up to 1.05 eV (65% of its barrier). In 124 cases, VASP's r²SCAN barrier on the same structures differed by 0.01 eV on average (0.9%).", "conventions": "The reaction energy is the end's less the start's. Each is this route's own local minimum, with the reactants or the products side by side, and their lowest form can lie well under it. Atoms keep their numbers in the clean stack, but for added ones and the site's own H, which follow those, and z runs across the layers. Each near atom is given in one periodic image, so a bond may cross the cell's edge. An IAO charge is an atom's charge in our DFT code's intrinsic atomic orbitals. This thin cell's gap is wider than the bulk's, so it can hold a carrier on atoms that it would leave in a thick layer.", "bonds_in_HSE06": {"broken": ["N5–Si209", "Si206–H267", "Si209–H267"], "formed": ["N5–H267", "Si206–Si209"]}, "barrier_eV": {"HSE06": 2.73, "HISS": 2.98, "r²SCAN": 2.75}, "reverse_barrier_eV": {"HSE06": 1.58, "HISS": 1.7, "r²SCAN": 1.5}, "reaction_energy_eV": {"HSE06": 1.15, "HISS": 1.28, "r²SCAN": 1.25}, "agreement_of_the_functionals": {"spread_of_the_barrier": "0.25 eV, or 9% of HSE06's barrier", "all_give_the_reaction_energy_one_sign": true}, "paths": {"HSE06": {"distance_along_it_angstrom": [0.0, 0.77, 1.59, 2.74, 3.56, 4.62, 5.87], "uncorrected_energy_eV": [0.0, 0.55, 2.74, 2.02, 1.93, 1.73, 1.13], "lengths_angstrom": {"N5–Si209": [1.75, 1.76, 1.89, 1.88, 1.87, 2.09, 2.97], "N5–H267": [2.56, 2.08, 1.27, 1.02, 1.01, 1.03, 1.02], "Si206–Si209": [2.94, 2.86, 2.57, 2.36, 2.35, 2.34, 2.38], "Si206–H267": [1.59, 1.57, 1.96, 2.9, 3.44, 3.79, 3.34], "Si209–H267": [1.64, 1.6, 1.63, 2.18, 2.19, 2.02, 2.14]}}, "r²SCAN": {"distance_along_it_angstrom": [0.0, 0.71, 1.61, 2.49, 3.49, 4.68, 5.82], "uncorrected_energy_eV": [0.0, 0.45, 2.76, 2.21, 2.01, 1.78, 1.23], "lengths_angstrom": {"N5–Si209": [1.75, 1.76, 1.91, 1.9, 1.87, 2.2, 2.98], "N5–H267": [2.56, 2.14, 1.26, 1.03, 1.01, 1.03, 1.02], "Si206–Si209": [2.96, 2.89, 2.57, 2.38, 2.36, 2.34, 2.38], "Si206–H267": [1.59, 1.56, 1.97, 2.69, 3.43, 3.73, 3.34], "Si209–H267": [1.65, 1.6, 1.63, 2.11, 2.24, 1.99, 2.14]}}}, "hydrogen's_vibrations_in_r²SCAN": {"moving_atoms_with_all_others_held": ["H267"], "harmonic_modes_per_cm": {"start": [842, 1209, 1933], "top": ["1099i", 918, 1742], "end": [850, 995, 3310]}, "zero_point_energy_to_add_eV": {"barrier": {"H": -0.082, "D": -0.058}, "reverse_barrier": {"H": -0.155, "D": -0.109}, "reaction_energy": {"H": 0.073, "D": 0.051}}}, "rates": {"about": "Estimates as (kT/h) exp(−barrier/kT), with any zero-point term above, and with no entropy or tunnelling. They are for atoms that already lie as at that end, so the supply of a reactant isn't in them. A barrier under 0.15 eV has none, nor has a path with no top between its ends, or an end that is held or that lies over a dip. The isotope ratio is from the harmonic partition functions of the modes above. An error of 0.1 eV is a factor of 18 at 125 °C, and of 6 at 400 °C.", "forward at 125 °C": {"log10_per_second": {"HSE06": -20.6, "HISS": -23.8, "r²SCAN": -20.9}, "spread_in_decades": 3.2, "rate_over_that_with_D_for_every_moving_H": 2.1}, "forward at 400 °C": {"log10_per_second": {"HSE06": -6.7, "HISS": -8.5, "r²SCAN": -6.8}, "spread_in_decades": 1.8, "rate_over_that_with_D_for_every_moving_H": 1.7}, "reverse at 125 °C": {"log10_per_second": {"HSE06": -5.1, "HISS": -6.6, "r²SCAN": -4.1}, "spread_in_decades": 2.5, "rate_over_that_with_D_for_every_moving_H": 3.9}, "reverse at 400 °C": {"log10_per_second": {"HSE06": 2.5, "HISS": 1.6, "r²SCAN": 3.1}, "spread_in_decades": 1.5, "rate_over_that_with_D_for_every_moving_H": 2.4}}, "electrons_in_HSE06": {"gap of Al₀.₂₅Ga₀.₇₅N, eV": 3.72, "start": {"iao_charges": {"H267": -0.21, "Si206": 1.6, "Si209": 1.6, "N5": -0.98}}, "top": {"iao_charges": {"H267": 0.2, "Si206": 1.32, "Si209": 1.43, "N5": -0.96}, "localised orbitals over the valence edge of Al₀.₂₅Ga₀.₇₅N": [{"eV": -0.27, "spin": "both", "filling": 1.0, "largest_shares": {"O170": 0.11, "Si206": 0.11, "H267": 0.11, "N5": 0.1}}, {"eV": 4.63, "spin": "both", "filling": 0.0, "largest_shares": {"Ga18": 0.09, "H267": 0.08, "Si206": 0.06, "N5": 0.04}}]}, "end": {"iao_charges": {"H267": 0.28, "Si206": 1.34, "Si209": 1.29, "N5": -0.88}, "localised orbitals over the valence edge of Al₀.₂₅Ga₀.₇₅N": [{"eV": 4.0, "spin": "both", "filling": 0.0, "largest_shares": {"Si209": 0.43, "Si206": 0.1, "O170": 0.08, "O162": 0.07}}]}}, "ends_in_HSE06": {"start": [{"atom": "H267", "bonds_angstrom": {"Si206": 1.591, "Si209": 1.643}, "bond_angles_degrees": [131.2]}, {"atom": "Si206", "bonds_angstrom": {"O160": 1.547, "H267": 1.591, "O251": 1.622, "N11": 1.733}, "bond_angles_degrees": [94.7, 101.2, 108.4, 110.4, 116.9, 122.0]}, {"atom": "Si209", "bonds_angstrom": {"O170": 1.557, "O162": 1.558, "H267": 1.643, "N5": 1.747}, "bond_angles_degrees": [95.0, 98.2, 106.9, 112.6, 119.3, 119.3]}, {"atom": "N5", "bonds_angstrom": {"Si209": 1.747, "Al23": 1.917, "Ga18": 1.999, "Ga21": 2.01}, "bond_angles_degrees": [106.5, 106.9, 108.6, 110.1, 112.2, 112.5]}], "end": [{"atom": "H267", "bonds_angstrom": {"N5": 1.015}}, {"atom": "Si206", "bonds_angstrom": {"O160": 1.559, "O251": 1.646, "N11": 1.764, "Si209": 2.378}, "bond_angles_degrees": [92.8, 105.2, 110.0, 111.3, 116.3, 120.4]}, {"atom": "Si209", "bonds_angstrom": {"O170": 1.56, "O162": 1.574, "Si206": 2.378}, "bond_angles_degrees": [99.0, 121.7, 135.4]}, {"atom": "N5", "bonds_angstrom": {"H267": 1.015, "Al23": 1.892, "Ga18": 1.95, "Ga21": 1.958}, "bond_angles_degrees": [97.2, 100.0, 111.6, 113.3, 115.3, 117.8]}]}, "near_atoms_in_HSE06_angstrom": {"start": {"H267": [0.16, 0.41, -1.29], "N5": [-0.48, -1.1, 0.68], "Si209": [-0.42, -1.11, -1.07], "Si206": [1.6, 1.03, -1.03], "Al23": [1.25, -0.68, 1.39], "N11": [1.64, 1.09, 0.7], "Ga21": [-1.89, 0.2, 1.27], "N6": [-1.51, 1.98, 0.39], "O162": [-1.84, -1.15, -1.71], "Ga24": [0.28, 2.47, 1.22], "O170": [0.76, -1.81, -1.79], "O160": [1.3, 2.36, -1.77], "O251": [2.76, 0.01, -1.54], "N8": [2.46, -1.95, 0.72], "Si179": [-2.09, 2.2, -1.4], "Ga18": [-1.0, -2.88, 1.42], "N38": [1.22, -0.63, 3.27], "Ga169": [2.38, -2.46, -1.23], "O249": [-1.11, 2.25, -2.7], "N36": [-1.81, 0.17, 3.23], "N3": [-3.63, -0.4, 0.7], "Ga161": [-3.53, -0.57, -1.26], "Ga27": [3.46, 1.67, 1.33], "Al50": [-0.53, -1.09, 3.91], "H176": [0.46, -4.13, -0.06], "H175": [-2.76, -3.5, -0.18], "Ga157": [1.32, 4.13, -1.39], "Si192": [4.32, 0.51, -1.25], "O255": [3.97, 2.08, -1.35]}, "top, those over 0.1 Å from the start": {"H267": [0.0, 0.0, 0.0], "N5": [-0.44, -1.01, 0.62], "Si209": [-0.33, -0.97, -1.27], "Si206": [1.43, 0.88, -1.0], "O162": [-1.8, -1.03, -1.78], "O170": [0.78, -1.87, -1.92], "O160": [1.2, 2.27, -1.68]}, "end, those over 0.1 Å from the start": {"H267": [-0.76, -1.28, -0.07], "N5": [-0.55, -1.13, 0.91], "Si209": [-0.05, -0.61, -1.97], "Si206": [1.51, 0.95, -1.08], "O162": [-1.58, -0.88, -1.78], "O170": [0.95, -1.74, -2.38], "Ga18": [-1.03, -2.92, 1.53], "Ga169": [2.4, -2.37, -1.35], "Ga161": [-3.43, -0.55, -1.26]}}, "other_routes_in_r²SCAN": ["Its start relaxed to quite another structure."], "run_times": ["r²SCAN relaxation in our DFT code (266 atoms): 43 s on 16 vCPUs (AMD EPYC).", "r²SCAN single point with a search for lower states in our DFT code, 4 runs (266 atoms): 145 to 463 s each on 16 vCPUs (AMD EPYC, Intel Xeon).", "sketches of the reaction's routes from a model of springs: 7 s on 2 vCPUs (Intel Xeon).", "searches for saddles and their ends with a learned potential, and not DFT (266 atoms): 24 s on one shared H100.", "r²SCAN single point in our DFT code, 3 runs (266 atoms): 48 to 65 s each on 16 vCPUs (AMD EPYC).", "r²SCAN relaxation of a reaction's end in our DFT code, 6 runs (266 atoms): 96 to 320 s each on 16 vCPUs (AMD EPYC, AMD EPYC 9755, Intel Xeon, Intel Xeon 6975P-C).", "r²SCAN elastic band in our DFT code (266 atoms): 980 s on 16 vCPUs (AMD EPYC).", "HSE06 relaxation in our DFT code (266 atoms): 25 s on one H100.", "HSE06 single point with a search for lower states in our DFT code (266 atoms): 35 s on one H200.", "HSE06 relaxation of a reaction's end in our DFT code, 2 runs (266 atoms): 331 to 602 s each on 16 vCPUs (Intel Xeon).", "HSE06 elastic band in our DFT code (266 atoms): 2,540 s on 32 vCPUs (AMD EPYC).", "HSE06 single point with a search for lower states in our DFT code, 3 runs (266 atoms): 38 to 40 s each on one H100.", "HISS single point with a search for lower states in our DFT code, 4 runs (266 atoms): 52 to 73 s each on one H100.", "r²SCAN displacements of hydrogen in our DFT code, 3 runs (266 atoms): 176 to 396 s each on 16 vCPUs (AMD EPYC, Intel Xeon)."]}